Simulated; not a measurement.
{"formula": "HgCdS2", "space_group": "R3m", "property": "Seebeck coefficient against doping and temperature", "of": {"carriers": "electrons"}, "method": {"name": "Boltzmann equation at a constant relaxation time, on HSE06's bands with spin–orbit coupling, as our own script fitted them to its levels and r²SCAN's", "program": "The DFT code and BoltzTraP2 26.3.1", "known_error": "In our tests on 16 doped crystals with gaps under 1 eV in r²SCAN, it missed 66 measured coefficients by 20 μV/K in the median, and nine in ten by under 70."}, "notes": ["BoltzTraP2 interpolated the bands from 251 k-points that symmetry leaves distinct, and misses further points near the edges by about 3 meV.", "Each mass is that of one parabolic band with as many electrons and the same conductivity or Seebeck coefficient.", "The values without an axis are for grains of all orientations side by side.", "While one sign of carrier conducts, the coefficient depends on how the relaxation time changes with energy, and not on its length. The second set of values has scattering in proportion to the density of states, which in doped crystals missed measurements by more, nearly always falling short, and sometimes had the wrong sign.", "The highest power factor is sought among the dopings of 10¹⁷ to 10²¹ per cm³ that give the coefficient the carriers' own sign, and leave the Fermi level within 0.5 eV of the gap.", "Doping only moves the Fermi level in the static crystal's bands, which is crude at 10²¹ per cm³. Phonon drag and polarons are left out, and whether the crystal can be so doped or so heated isn't calculated."], "caution": "Some of these results are doubtful; see the notes after them.", "structure": {"cell": {"a": 4.156, "c": 20.303}, "sites": [["Hg", "3a", 0, 0, 0], ["Cd", "3a", 0, 0, 0.4991], ["S", "3a", 0, 0, 0.1258], ["S", "3a", 0, 0, 0.624]], "relaxed_in": "r²SCAN+rVV10", "starting_structure": "a calculated one from the Alexandria database"}, "values": {"net_doping_per_cm3": [1e+18, 1e+19, 1e+20, 1e+21], "seebeck_coefficient_microvolt_per_K": {"300 K": [-216, -74, -22, null], "600 K": [-307, -135, -43, null], "900 K": [-364, -182, -65, null]}, "seebeck_coefficient_with_scattering_by_density_of_states_microvolt_per_K": {"300 K": [-166, -39, -4, null], "600 K": [-248, -83, -9, null], "900 K": [-300, -120, -16, null]}, "seebeck_coefficient_by_axis_microvolt_per_K": {"a": {"300 K": [-216, -74, -22, null], "600 K": [-307, -135, -44, null], "900 K": [-364, -182, -65, null]}, "c": {"300 K": [-217, -74, -22, null], "600 K": [-307, -135, -43, null], "900 K": [-364, -182, -64, null]}}, "conductivity_over_relaxation_time_1e18_per_ohm_m_s": {"300 K": [0.24, 2.1, 13, null], "600 K": [0.21, 2.0, 13, null], "900 K": [0.2, 1.8, 13, null]}, "conductivity_over_relaxation_time_by_axis_1e18_per_ohm_m_s": {"a": {"300 K": [0.24, 2.1, 14, null], "600 K": [0.22, 2.0, 14, null], "900 K": [0.2, 1.9, 13, null]}, "c": {"300 K": [0.22, 1.9, 12, null], "600 K": [0.2, 1.8, 12, null], "900 K": [0.18, 1.7, 12, null]}}, "undoped_seebeck_coefficient_microvolt_per_K": {"600 K": -662, "900 K": -418}, "undoped_seebeck_coefficient_with_scattering_by_density_of_states_microvolt_per_K": {"600 K": -899, "900 K": -587}, "undoped_seebeck_coefficient_by_axis_microvolt_per_K": {"a": {"600 K": -631, "900 K": -399}, "c": {"600 K": -734, "900 K": -463}}, "undoped_conductivity_over_relaxation_time_1e18_per_ohm_m_s": {"600 K": 0.00011, "900 K": 0.0076}, "undoped_conductivity_over_relaxation_time_by_axis_1e18_per_ohm_m_s": {"a": {"600 K": 0.00012, "900 K": 0.0079}, "c": {"600 K": 0.0001, "900 K": 0.0068}}, "undoped_carriers_of_each_sign_per_cm3": {"600 K": 460000000000000.0, "900 K": 3.3e+16}, "fermi_level_above_the_conduction_band_bottom_eV": {"300 K": [0.01, 0.14, 0.5, null], "600 K": [-0.05, 0.12, 0.49, null], "900 K": [-0.13, 0.08, 0.48, null]}, "conductivity_mass_in_electron_masses": {"300 K": [0.12, 0.14, 0.21, null], "600 K": [0.13, 0.14, 0.21, null], "900 K": [0.14, 0.15, 0.22, null]}, "seebeck_mass_in_electron_masses": {"300 K": [0.11, 0.12, 0.16, null], "600 K": [0.12, 0.12, 0.16, null], "900 K": [0.12, 0.13, 0.16, null]}, "highest_power_factor_over_relaxation_time_1e10_W_per_m_K2_s": {"300 K": 1.3, "600 K": 3.5, "900 K": 6.4}, "doping_at_that_power_factor_per_cm3": {"300 K": 3e+18, "600 K": 1e+19, "900 K": 2e+19}, "seebeck_coefficient_at_that_power_factor_microvolt_per_K": {"300 K": -137, "600 K": -135, "900 K": -132}, "gap_of_these_bands_eV": 1.11}, "ground_state": {"method": "r²SCAN+rVV10", "program": "dft", "energy_above_hull_meV_per_atom": 25, "magnetic_order": "none"}, "notes_on_the_results": {"notes": ["The bands are r²SCAN's, corrected by a fit to HSE06's own levels at 58 k-points. Near the edges the fit misses a point that is left out of it by about 5 meV, on average.", "The bands have a gap of 1.11 eV, against a gap of 0.51 eV in r²SCAN with spin–orbit coupling.", "Within 0.3 eV of their bottom, the conduction bands have minima at Γ (one valley).", "The undoped values hang on the gap, and the coefficient above all on the assumption that electrons and holes have the same relaxation time. At 600 and 900 K they hold only for a perfect crystal, since a real one's defects can outnumber so few carriers. At 600 K the coefficient can be tens of μV/K off, since the sums count no state over 18 kT from the Fermi level. At 300 K the gap is too wide for the sums to give them.", "A null Seebeck coefficient at one doping is where the Fermi level would lie over 0.5 eV beyond the gap, which wasn't calculated.", "The remaining notes are on the crystal's structure and ground state.", "In r²SCAN+rVV10, a gap as narrow as this crystal's is often half the real one, or less."]}, "run_times": {"this_property": ["r²SCAN single point, 2 runs (4 atoms): 5 s (108 k-points) and 9 s (392 k-points) on 4 vCPUs (AMD EPYC).", "r²SCAN single point with band energies, 4 runs (4 atoms, 256 k-points): from 8 s (bands at 15 k-points) to 16 s (bands at 150 k-points) on 4 vCPUs (AMD EPYC), summing to 41 s.", "r²SCAN+SOC single point with band energies, 4 runs (4 atoms, 196 k-points): from 10 s (bands at 18 k-points) to 22 s (bands at 48 k-points) on 4 vCPUs (AMD EPYC), summing to 59 s.", "r²SCAN+SOC single point with band energies, 2 runs (4 atoms, 196 k-points): 11 s (bands at 84 k-points) and 13 s (bands at 112 k-points) on 16 vCPUs (AMD EPYC).", "Gaussian-process model of a hybrid's correction to the bands, 3 runs: 1 to 2 s each on 4 vCPUs, summing to 5 s.", "HSE06+SOC single point with band energies, 2 runs (4 atoms, 64 k-points, light settings): 73 s (bands at 20 k-points) and 84 s (bands at 28 k-points) on 16 vCPUs (AMD EPYC).", "BoltzTraP2, band interpolation and Boltzmann transport (4 atoms, 12 bands, 251 irreducible k-points): 17 s on 4 vCPUs (Intel Xeon).", "BoltzTraP2, band interpolation and search for valleys (4 atoms, 12 bands, 251 irreducible k-points): 18 s on 4 vCPUs (AMD EPYC).", "Together these used 59 vCPU-minutes."]}}